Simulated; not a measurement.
{"formula": "Cs3Ce2AcTe6", "space_group": "C2/m", "property": "orbital make-up of the electronic states", "method": {"name": "r²SCAN+rVV10, with Löwdin's projections of the states", "program": "our DFT code", "known_error": "In our tests on 61 crystals, our DFT code and VASP agreed within 0.05 eV on a centre and 1 point on a share nine times in ten, but another choice of orbitals often changes a share by 10 to 60% of itself, and typically moves a centre by 0.1 eV, or by 0.3 for an early metal's d and 0.7 for a metal's p."}, "notes": ["Our DFT code projects the states on free atoms' orbitals, made orthogonal by Löwdin's method, and our own script averages over energy, so counts and shares are approximate.", "A shell's centre is the mean energy of the middle 80% of its filled states, over all its element's atoms, and its marks are the means around their 10% and 90% points. Its count includes its share of the bonds, so a formally empty shell has one too.", "Energies are from the valence-band top, and states are counted down to −12 eV, or −17 for Cs 5p, Ce 5d, Ac 6d, Te 5s and Te 5p. A shell may have gaps between its marks, so its centre is a mean and needn't be a level. Weight in a distant band can pull a mark far out, and the centre too.", "The shares of the highest filled and the lowest empty state are means over any states that are degenerate with them. Those within 0.3 eV can differ, since a flatter band nearby can outweigh that state.", "The rest of the states lies in shells that aren't named, such as most elements' outer s, or in no orbital, as between the atoms. Most metals' empty p shells aren't projected on, so their neighbours' counts and shares take in part of that weight.", "The empty d shell of Cs isn't projected on, so the other atoms' shares take in part of that weight.", "The d shells of Ce and Ac are wide enough to take in part of the neighbours' states, so their weight in the filled states can be too high.", "The f shell of Ac is empty in the free atom, so its count is mixed in from other states, and its weight in the filled states depends much on the projection.", "These states are calculated without spin–orbit coupling, which would split Ce 4f, Cs 5p and Te 5p.", "The remaining notes are on the crystal's structure and ground state.", "r²SCAN leaves the 4f electron of trivalent Ce at the Fermi level, which can make an insulator a metal. A partly filled 4f shell has several states in r²SCAN, and a calculation can end in one that is up to 0.1 eV per atom above the lowest.", "r²SCAN+rVV10 can choose the wrong magnetic order, or give one to a crystal that really has none."], "caution": "The crystal's structure or ground state is in some doubt; see the notes after the results.", "values": {"filled_shells": {"Cs 5p": {"electrons_per_atom": 6.0, "centre_eV": -9.0, "lower_mark_eV": -9.3, "upper_mark_eV": -8.8}, "Ce 5d": {"electrons_per_atom": 1.7, "centre_eV": null, "lower_mark_eV": null, "upper_mark_eV": -1.6}, "Ce 4f": {"electrons_per_atom": 1.2, "centre_eV": -0.14, "lower_mark_eV": -1.3, "upper_mark_eV": 0.0}, "Ac 6d": {"electrons_per_atom": 1.8, "centre_eV": null, "lower_mark_eV": null, "upper_mark_eV": -1.6}, "Ac 5f": {"electrons_per_atom": 0.4, "centre_eV": -2.78, "lower_mark_eV": -10.3, "upper_mark_eV": -1.1}, "Te 5s": {"electrons_per_atom": 1.7, "centre_eV": -10.43, "lower_mark_eV": -10.7, "upper_mark_eV": -9.6}, "Te 5p": {"electrons_per_atom": 4.8, "centre_eV": -1.9, "lower_mark_eV": -2.8, "upper_mark_eV": -1.2}}, "shares_within_0.3_eV_of_the_valence_band_top_percent": {"Ce 4f": 100}, "shares_within_0.3_eV_of_the_conduction_band_bottom_percent": {"Ce 4f": 89, "Ce 5d": 3, "Te 5p": 3, "Ac 6d": 2, "the rest": 2}, "shares_of_the_highest_filled_state_percent": {"Ce 4f": 100}, "shares_of_the_lowest_empty_state_percent": {"Ce 4f": 91, "Ac 6d": 3, "Ce 5d": 3, "Te 5p": 1, "the rest": 2}}, "structure": {"cell": {"a": 8.226, "b": 14.247, "c": 9.275, "beta": 107.21}, "sites": [["Cs", "2a", 0, 0, 0], ["Cs", "4g", 0, 0.3361, 0], ["Ce", "4h", 0, 0.167, 0.5], ["Ac", "2d", 0, 0.5, 0.5], ["Te", "4i", 0.2231, 0, 0.6985], ["Te", "8j", 0.2382, 0.3285, 0.6998]], "relaxed_in": "r²SCAN+rVV10", "starting_structure": "a calculated one from the Alexandria database"}, "ground_state": {"method": "r²SCAN+rVV10", "program": "our DFT code", "energy_above_hull_meV_per_atom": 2, "magnetic_order": "antiferromagnetic"}, "notes_on_the_results": {"notes": ["Part of Ce 5d lies far down, among the s bands, which pull its lower mark down to −8.9 eV, and can pull its centre too, which comes out at −2.65 eV, so neither is given as a value.", "Part of Ac 6d lies far down, among the s bands, which pull its lower mark down to −10.4 eV, and can pull its centre too, which comes out at −3.10 eV, so neither is given as a value.", "The highest energy at which Cs 5p holds most of the states is −8.63 eV, and the next band begins 5.35 eV above that.", "The remaining notes are on the crystal's structure and ground state.", "Beside the open 4f shell of trivalent Ce, the gap in r²SCAN+rVV10 usually opens at the 4f levels, and one of this size was typically a third of HSE06's in our tests."]}, "run_times": {"this_property": ["Our DFT code, r²SCAN+rVV10 single point with density of states (12 atoms, 48 k-points, 448-point k-mesh for the density of states, spin-polarised): 6.6 min on 16 vCPUs (Intel Xeon)."]}}